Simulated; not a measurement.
{"formula": "Ba2AgZn3Ge4", "space_group": "P-4m2", "property": "electric field gradients and quadrupole couplings", "method": {"name": "r²SCAN", "program": "dft", "known_error": "In our tests on 74 crystals, 83 quadrupole couplings of various elements lay typically 10% from the measured ones, and within 25% four times in five, though small ones can be far off."}, "notes": ["The gradients are for atoms at rest. Vzz is the tensor's principal value of largest size. A coupling is the size of eQVzz/h, for the isotope's tabulated quadrupole moment Q (Stone, IAEA, INDC(NDS)-0833, 2021). A site's number counts its element's sites in the structure's order."], "caution": "Some of these results are doubtful; see the notes after them.", "structure": {"cell": {"a": 4.528, "c": 10.73}, "sites": [["Ba", "2g", 0, 0.5, 0.2506], ["Ag", "1a", 0, 0, 0], ["Zn", "1b", 0.5, 0.5, 0], ["Zn", "2g", 0, 0.5, 0.6279], ["Ge", "1c", 0.5, 0.5, 0.5], ["Ge", "1d", 0, 0, 0.5], ["Ge", "2g", 0, 0.5, 0.8685]], "relaxed_in": "r²SCAN", "starting_structure": "a calculated one from the Alexandria database"}, "values": {"sites": {"Ba": {"Vzz_1e21_V_per_m2": 2.62, "asymmetry": 0.96, "isotope": "137Ba", "quadrupole_coupling_size_MHz": 15.0, "highest_NQR_line_MHz": 8.55}, "Ag": {"Vzz_1e21_V_per_m2": -1.31, "asymmetry": 0.0}, "Zn1": {"Vzz_1e21_V_per_m2": -1.18, "asymmetry": 0.0, "Vzz_axis": "along c", "isotope": "67Zn", "quadrupole_coupling_size_MHz": 3.47, "highest_NQR_line_MHz": 1.04}, "Zn2": {"Vzz_1e21_V_per_m2": -1.49, "asymmetry": 0.11, "Vzz_axis": "along c (towards a neighbouring Ge)", "isotope": "67Zn", "quadrupole_coupling_size_MHz": 4.38, "highest_NQR_line_MHz": 1.31}, "Ge1": {"Vzz_1e21_V_per_m2": -14.7, "asymmetry": 0.0, "isotope": "73Ge", "quadrupole_coupling_size_MHz": 69.8, "highest_NQR_line_MHz": 11.6}, "Ge2": {"Vzz_1e21_V_per_m2": -14.7, "asymmetry": 0.0, "isotope": "73Ge", "quadrupole_coupling_size_MHz": 69.6, "highest_NQR_line_MHz": 11.6}, "Ge3": {"Vzz_1e21_V_per_m2": 1.6, "asymmetry": 0.31, "isotope": "73Ge", "quadrupole_coupling_size_MHz": 7.58, "highest_NQR_line_MHz": 1.25}}}, "ground_state": {"method": "r²SCAN", "program": "dft", "energy_above_hull_meV_per_atom": 34, "magnetic_order": "none"}, "notes_on_the_results": {"notes": ["At Zn2, a coarser mesh of k-points changes the gradient by 5%.", "At Ba, Ag, Ge1, Ge2 and Ge3, a coarser mesh of k-points may change the gradient by up to a quarter, or by 0.04 × 10²¹ V/m² where it is small.", "Where the asymmetry is near 1, Vzz's sign and axis say little."]}, "run_times": {"this_property": ["r²SCAN single point with electric field gradients (10 atoms, 1,800 k-points): 25 s on 16 vCPUs (AMD EPYC).", "r²SCAN single point with electric field gradients (10 atoms, 784 k-points): 46 s on 4 vCPUs (AMD EPYC).", "Together these used 9.7 vCPU-minutes."]}}